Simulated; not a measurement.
{"formula": "Y2RhSi2", "space_group": "C2/m", "property": "surface energy and work function", "of": {"face": "(2 0 -1)", "termination": "Y, with YSi at 0.29 Å beneath it as cut"}, "method": {"name": "r²SCAN on a slab", "program": "dft", "known_error": "In our r²SCAN tests on four faces of Fe and Ni, work functions were 0.25 to 1.0 eV too low, and Fe's mean surface energy matched measurement; other magnets' are untested."}, "notes": ["The slab was started in the crystal's magnetic order, and no other was tried at the face.", "The surface stress is rough: in our test on one face of a metal, it went from 0.8 to 1.9 N/m with the mesh and the thickness.", "The cut breaks 18.9 Y–Y (3.54 to 3.66 Å), 16.2 Y–Si (3.09 to 3.19 Å), 5.4 Y–Rh (3.17 Å) and 2.7 Si–Si (2.65 Å) bonds per nm², for the two new faces together.", "The slab is bare and stoichiometric. A learned potential (PET-OMat) chose its cut and starting positions, from which r²SCAN relaxed it. A reconstruction may have been missed, and no other thickness was tried.", "The remaining notes are on the crystal's structure and ground state.", "r²SCAN can give a metal moments that are too large, or that the real one lacks, and can choose the wrong order."], "values": {"surface_energy_J_per_m2": 1.1, "work_function_eV": 2.83, "tensile_surface_stress_averaged_over_directions_N_per_m": 1.6, "outer_atoms_move_out_from_slab_middle_A": {"Y": -0.05}}, "structure": {"cell": {"a": 10.627, "b": 4.199, "c": 10.063, "beta": 119.04}, "sites": [["Y", "4i", 0.0031, 0, 0.1776], ["Y", "4i", 0.1861, 0, 0.6043], ["Rh", "4i", 0.2714, 0, 0.1205], ["Si", "4i", 0.3576, 0, 0.9352], ["Si", "4i", 0.4943, 0, 0.6231]], "relaxed_in": "r²SCAN", "starting_structure": "a calculated one from the Materials Project", "slab": {"atoms": 20, "thickness_A": 10.6, "surface_cell": {"a": 4.2, "b": 9.06, "gamma": 103.4}}}, "ground_state": {"method": "r²SCAN", "program": "dft", "energy_above_hull_meV_per_atom": 0, "magnetic_order": "ferromagnetic"}, "run_times": {"this_property": ["The learned potential PET-OMat, first guess at the structure, which DFT may not use (10 atoms): 13 s on 4 vCPUs (AMD EPYC).", "The learned potential PET-OMat, screening and relaxations of candidate slabs, 3 runs (at most 96 atoms): from 25 s (1 face) to 3.3 min (14 faces) on 16 vCPUs (AMD EPYC), summing to 4.2 min.", "r²SCAN relaxation in a fixed cell, 3 runs (spin-polarised, cell with vacuum): from 53 s (20 atoms, 36 k-points, 5 steps) to 2.8 min (50 atoms, 16 k-points, 6 steps) on 16 vCPUs (AMD EPYC), summing to 4.7 min.", "r²SCAN single point, 6 runs (spin-polarised): from 49 s (20 atoms, 169 k-points, cell with vacuum) to 4.7 min (50 atoms, 36 k-points, cell with vacuum) on 16 vCPUs (AMD EPYC), summing to 12 min.", "Together these used 5.6 vCPU-hours.", "These runs were for 3 cuts of its faces together."]}}